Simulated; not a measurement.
{"formula": "Rb2K2IrO4", "space_group": "C2/m", "property": "a calculation that gave no result", "of": {"calculation": "magnetocrystalline anisotropy", "settings": {"functional": "r2SCAN", "self-consistent": false}}, "method": {"name": "magnetocrystalline anisotropy, for the crystal as relaxed in r²SCAN", "program": "dft"}, "notes": ["The remaining notes are on the crystal's structure and ground state.", "The magnetic orders were compared without spin–orbit coupling, which is strong on Ir, and can change which is lowest.", "r²SCAN can choose the wrong magnetic order, or give one to a crystal that really has none."], "caution": "The crystal's structure or ground state is in some doubt; see the notes after the results.", "structure": {"cell": {"a": 9.17, "b": 6.386, "c": 6.433, "beta": 104.08}, "sites": [["Rb", "4i", 0.1908, 0, 0.5871], ["K", "4i", 0.3736, 0, 0.1233], ["Ir", "2a", 0, 0, 0], ["O", "8j", 0.103, 0.2116, 0.1914]], "relaxed_in": "r²SCAN", "starting_structure": "a calculated one from the Open Quantum Materials Database"}, "ground_state": {"method": "r²SCAN", "program": "dft", "energy_above_hull_meV_per_atom": 7, "magnetic_order": "antiferromagnetic"}, "notes_on_the_results": {"notes": ["The anisotropy is not settled, since second variation couldn't be solved, and self-consistent runs alone aren't made for an order of so low a symmetry. The finest k-mesh has 24 points, with a smearing of 0.05 eV.", "The remaining notes are on the crystal's structure and ground state.", "The crystal lies 7 meV per atom above another structure of this formula, one from OQMD in space group C2/m too but with its atoms arranged differently.", "Without a U, the gap in r²SCAN of a compound with moments on an open d shell can be several times too narrow."]}, "run_times": {"this_calculation": ["r²SCAN single point with force-theorem magnetic anisotropy, stopped by an error (18 atoms, 24 k-points, spin-polarised): 50 s on 16 vCPUs (Intel Xeon).", "r²SCAN single point (18 atoms, 24 k-points, spin-polarised): 17 s on 16 vCPUs (Intel Xeon).", "pymatgen, Ewald sums of magnetic dipoles: 1 s on 4 vCPUs (AMD EPYC).", "Together these used 18 vCPU-minutes."]}}